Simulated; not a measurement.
{"formula": "La3Ga5SnO14", "space_group": "P321", "property": "dielectric response", "method": {"name": "r²SCAN perturbation theory, at 0 K", "program": "dft", "known_error": "In our tests against measurements, in r²SCAN, electronic permittivities of main-group and closed-shell compounds were typically 4% too high (65 crystals)."}, "notes": ["The indices and the reflectance, at normal incidence, hold well below the gap and above the vibrations, and the polarisability is by Clausius and Mossotti's relation. A single permittivity is a mean over directions, and the single index and the reflectance follow from the mean electronic permittivity. The principal indices are listed lowest first, and the birefringence is their spread.", "Tensors have x along a and y in the plane of a and b, and a Born tensor is that of the atom at its site's listed position, with a row for each direction of the field. An element's sites are numbered in the structure's order.", "The listed frequencies are harmonic, at Γ and transverse, with each degenerate set given once, and a negative one is imaginary. Stability away from Γ wasn't calculated.", "The values leave out spin–orbit coupling.", "The remaining notes are on the crystal's structure and ground state.", "The gap in r²SCAN is typically 20 to 30% too narrow, by our tests."], "caution": "Some of these results are doubtful; see the notes after them.", "values": {"static_permittivity": null, "electronic_permittivity": 3.8, "ionic_permittivity": null, "refractive_index": 1.95, "principal_refractive_indices": [1.944, 1.944, 1.958], "birefringence": 0.014, "reflectance_below_the_gap": 0.104, "electronic_polarisability_Å3_per_formula_unit": 35.3, "static_permittivity_tensor": null, "electronic_permittivity_tensor": [[3.78, 0, 0], [0, 3.78, 0], [0, 0, 3.84]], "born_charges_e": [{"site": "La", "mean": 4.13, "tensor": [[4.46, 0, 0], [0, 4.16, -0.13], [0, -0.05, 3.78]]}, {"site": "Ga1", "mean": 2.63, "tensor": [[2.49, -0.11, 0], [0.11, 2.49, 0], [0, 0, 2.91]]}, {"site": "Ga2", "mean": 3.03, "tensor": [[3.07, 0, 0], [0, 2.78, 0.16], [0, -0.04, 3.25]]}, {"site": "Sn", "mean": 3.91, "tensor": [[3.84, 0, 0], [0, 3.84, 0], [0, 0, 4.06]]}, {"site": "O1", "mean": -2.2, "tensor": [[-2.14, 0.06, 0], [-0.06, -2.14, 0], [0, 0, -2.32]]}, {"site": "O2", "mean": -2.2, "tensor": [[-2.11, 0.24, 0.56], [0.22, -2.22, 0.12], [0.52, 0.03, -2.27]]}, {"site": "O3", "mean": -2.18, "tensor": [[-2.39, 0.14, 0.04], [0.07, -2.03, -0.38], [0.06, -0.38, -2.11]]}], "infrared_active_frequencies_cm-1": [-20, 88, 95, 102, 103, 116, 142, 153, 175, 176, 193, 202, 229, 235, 265, 269, 280, 305, 309, 311, 346, 429, 463, 488, 489, 510, 545, 594, 617, 642, 655, 691, 719, 739], "permittivity_that_each_adds": null, "other_optical_frequencies_cm-1": [116, 172, 204, 243, 337, 506, 567, 659, 688, 756], "highest_polar_longitudinal_frequency_cm-1": 749}, "structure": {"cell": {"a": 8.281, "c": 5.167}, "sites": [["La", "3e", 0.4279, 0, 0], ["Ga", "2d", "1/3", "2/3", 0.4697], ["Ga", "3f", 0.7558, 0, 0.5], ["Sn", "1a", 0, 0, 0], ["O", "2d", "1/3", "2/3", 0.8191], ["O", "6g", 0.0828, 0.2266, 0.7585], ["O", "6g", 0.147, 0.6886, 0.3049]], "relaxed_in": "r²SCAN", "starting_structure": "a measured one from the Crystallography Open Database"}, "ground_state": {"method": "r²SCAN", "program": "dft", "energy_above_hull_meV_per_atom": 0, "magnetic_order": "none"}, "notes_on_the_results": {"notes": ["The static permittivity is too unsure to count as a result. A polar vibration, at 20i cm⁻¹, is too near zero to tell whether the crystal would distort, since for such a vibration a real frequency under 28 cm⁻¹ can't be told from an imaginary one. From the electrons and the real vibrations alone, the static permittivity would be 19.2 in the plane of a and b and 10.2 along c, with a mean of 16.2.", "The lowest optical vibration's kinetic energy is 64% O and 27% La, and the highest one's 95% O.", "By site, the lowest vibration's kinetic energy is 58% O3 and 27% La."]}, "run_times": {"this_property": ["r²SCAN DFPT Γ-point phonons, permittivity and Born charges with their ground state (23 atoms, 36 k-points, 36-point k-mesh for the density and further k-points of its own for the field's response): 80 s on 16 vCPUs (AMD EPYC)."]}}